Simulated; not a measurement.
{"formula": "SrY2O4", "space_group": "Cmcm", "property": "surface energy and band edges", "of": {"face": "(1 0 0)", "termination": "SrY2O4, with SrY2O4 at 1.68 Å beneath it as cut"}, "method": {"name": "r²SCAN on a slab, with HSE06 for the band edges that are marked so", "program": "dft", "known_error": "In our tests on ten faces, ionisation energies were on average 0.4 eV off in HSE06 and 0.8 in r²SCAN, and up to 1.1 and 1.7 too low (MgO), and seven faces' affinities 0.3 and 0.4 eV off on average, and up to 0.9 and 1.2; the surface energy is untested."}, "notes": ["The band edges are the crystal's own, and leave out the face's states in the gap.", "The cut breaks 12.9 Y–O (2.27 to 2.38 Å) and 9.7 Sr–O (2.44 to 2.68 Å) bonds per nm², for the two new faces together.", "The slab is bare and stoichiometric. A learned potential (PET-OMat) chose its cut and starting positions, from which r²SCAN relaxed it, with its middle held. A reconstruction may have been missed.", "The remaining notes are on the crystal's structure and ground state.", "The gap in r²SCAN is typically 20 to 30% too narrow, by our tests."], "caution": "Some of these results are doubtful; see the notes after them.", "structure": {"cell": {"a": 3.363, "b": 11.15, "c": 11.096}, "sites": [["Sr", "4c", 0, 0.1128, 0.25], ["Y", "8f", 0, 0.3669, 0.0727], ["O", "4a", 0, 0, 0], ["O", "4c", 0, 0.4545, 0.25], ["O", "8f", 0, 0.2645, 0.6087]], "relaxed_in": "r²SCAN", "starting_structure": "a calculated one from the Alexandria database", "slab": {"atoms": 140, "thickness_A": 16.8, "surface_cell": {"a": 11.1, "b": 11.15, "gamma": 90.0}}}, "values": {"surface_energy_J_per_m2": 1.61, "ionisation_energy_eV": 5.5, "electron_affinity_eV": 1.82, "ionisation_energy_hse06_eV": 6.17, "electron_affinity_hse06_eV": 1.48, "gap_at_face_eV": 3.27, "filled_surface_states_above_valence_top_eV": 0.23, "empty_surface_states_below_conduction_bottom_eV": 0.18, "tensile_surface_stress_averaged_over_directions_N_per_m": -0.1, "outer_atoms_move_out_from_slab_middle_A": {"O": {"least": -0.25, "greatest": 0.72}, "Sr": 0.07, "Y": -0.19}}, "ground_state": {"method": "r²SCAN", "program": "dft", "energy_above_hull_meV_per_atom": 32, "magnetic_order": "none"}, "notes_on_the_results": {"notes": ["Relaxing moves O atoms by up to 1.7 Å, so the values are of a face that has rearranged, and may no longer end as it was cut.", "The remaining notes are on the crystal's structure and ground state.", "The crystal lies 32 meV per atom above another structure of this formula, a measured one (COD 2002282) in space group Pnma."]}, "run_times": {"this_property": ["The learned potential PET-OMat, first guess at the structure, which DFT may not use (14 atoms): 6 s on 4 vCPUs (AMD EPYC).", "The learned potential PET-OMat, screening and relaxations of candidate slabs, 3 runs (at most 128 atoms): from 36 s (1 face) to 5.9 min (13 faces) on 16 vCPUs (Intel Xeon), summing to 7.4 min.", "r²SCAN relaxation in a fixed cell, 5 runs (cell with vacuum): from 18 s (28 atoms, 15 k-points, 5 steps) to 2.5 min (140 atoms, 4 k-points, 6 steps) on 16 vCPUs, summing to 5.3 min.", "r²SCAN relaxation in a fixed cell (14 atoms, 15 k-points, cell with vacuum, 5 steps): 15 s on 4 vCPUs (Intel Xeon).", "r²SCAN single point, 8 runs (cell with vacuum): from 8 s (28 atoms, 36 k-points) to 72 s (140 atoms, 4 k-points) on 16 vCPUs, summing to 3.8 min.", "r²SCAN single point, 5 runs (14 atoms): from 8 s (60 k-points) to 19 s (36 k-points, cell with vacuum) on 4 vCPUs (Intel Xeon), summing to 59 s.", "r²SCAN single point with band energies, 3 runs (cell with vacuum): from 39 s (28 atoms, 36 k-points, bands at 47 k-points) to 2.0 min (112 atoms, 6 k-points, bands at 14 k-points) on 16 vCPUs, summing to 3.9 min.", "r²SCAN single point with band energies, 2 runs (14 atoms, bands at 1 k-point): 8 s (24 k-points) and 9 s (48 k-points) on 4 vCPUs (AMD EPYC).", "HSE06 single point with band energies (14 atoms, 24 k-points, bands at 1 k-point): 19 s on 16 vCPUs (Intel Xeon).", "HSE06 single point, 3 runs (cell with vacuum): from 18 s (14 atoms, 16 k-points) to 3.8 min (98 atoms, 4 k-points) on 16 vCPUs, summing to 5.0 min.", "Together these used 6.9 vCPU-hours.", "These runs were for 3 cuts of its faces together."]}}